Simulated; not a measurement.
{"formula": "LiNb(PO4)2", "space_group": "C2/m", "property": "band gap", "method": {"name": "HSE06, without phonons or spin–orbit coupling, but for the values that name the coupling", "program": "dft"}, "notes": ["Coordinates of k are in the reciprocal axes of the conventional cell."], "values": {"band_gap_eV": 4.4, "gap_type": "indirect", "valence_top_at": "zone-boundary point k = (1, 0, 0)", "conduction_bottom_at": "Γ", "least_direct_gap_eV": 4.48, "least_direct_gap_at": "Γ", "band_gap_with_spin_orbit_eV": 4.39}, "structure": {"cell": {"a": 8.688, "b": 5.276, "c": 9.185, "beta": 107.2}, "sites": [["Li", "2a", 0, 0, 0], ["Nb", "2c", 0, 0, 0.5], ["P", "4i", 0.2879, 0, 0.3099], ["O", "4i", 0.1864, 0, 0.4242], ["O", "4i", 0.1862, 0, 0.1492], ["O", "8j", 0.1008, 0.2647, 0.6501]], "relaxed_in": "r²SCAN", "starting_structure": "a calculated one from the Alexandria database"}, "ground_state": {"method": "r²SCAN", "program": "dft", "energy_above_hull_meV_per_atom": 46, "band_gap_eV": 3.31, "magnetic_order": "none"}, "notes_on_the_results": {"notes": ["The gap with spin–orbit coupling is HSE06's, less the 0.01 eV that the coupling takes from the gap in r²SCAN on this structure."], "on_the_method": {"known_error": "In our tests on 35 oxides of early transition metals to which it gave over 4 eV, HSE06's gap was always wider than the measured one, mostly an edge of absorption, by 1.0 eV on average."}}, "run_times": {"this_property": ["HSE06 single point with band energies (12 atoms, 30 k-points, bands at 4 k-points): 16 s on 16 vCPUs (Intel Xeon).", "r²SCAN+SOC single point with band energies (12 atoms, 63 k-points, with a search for the band edges over many further k-points): 25 s on 16 vCPUs (Intel Xeon).", "Together these used 11 vCPU-minutes.", "Of these, the runs added for a study of the band edges with spin–orbit coupling (methods run: r²SCAN+SOC) used 6.7 vCPU-minutes.", "A calculation may also rest on runs that weren't added for it."]}}